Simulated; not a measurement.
{"formula": "Ca3Zr2O7", "space_group": "Cmcm", "property": "band gap", "method": {"name": "HSE06, without phonons or spin–orbit coupling, but for the values that name the coupling", "program": "dft"}, "caution": "The crystal's structure or ground state is in some doubt; see the notes after the results.", "structure": {"cell": {"a": 19.847, "b": 5.753, "c": 5.738}, "sites": [["Ca", "4c", 0, 0.2217, 0.25], ["Ca", "8g", 0.1923, 0.2435, 0.25], ["Zr", "8g", 0.1014, 0.745, 0.25], ["O", "4c", 0, 0.6296, 0.25], ["O", "8e", 0.0763, 0, 0], ["O", "8e", 0.3726, 0, 0], ["O", "8g", 0.2008, 0.8529, 0.25]], "relaxed_in": "r²SCAN", "starting_structure": "a calculated one from the Materials Project"}, "values": {"band_gap_eV": 5.04, "gap_type": "direct", "valence_top_at": "Γ", "conduction_bottom_at": "Γ", "least_direct_gap_eV": 5.04, "band_gap_with_spin_orbit_eV": 5.04}, "ground_state": {"method": "r²SCAN", "program": "dft", "energy_above_hull_meV_per_atom": 61, "band_gap_eV": 4.06, "magnetic_order": "none"}, "notes_on_the_results": {"notes": ["Spin–orbit coupling doesn't change the gap in r²SCAN on this structure, and so is taken not to change HSE06's.", "The remaining notes are on the crystal's structure and ground state.", "Another structure of this formula, one built by analogy in space group Cmc2_1, lies 37 meV per atom below the crystal."], "on_the_method": {"known_error": "In our tests on crystals other than halides to which it gave 4 to 6 eV, HSE06 missed 14 measured band gaps by 0.4 eV on average, nearly always too narrow, and 28 edges of absorption by as much, either way."}}, "run_times": {"this_property": ["HSE06 single point with band energies (24 atoms, 20 k-points, bands at 1 k-point): 20 s on 16 vCPUs (AMD EPYC).", "r²SCAN+SOC single point with band energies (24 atoms, 32 k-points, with a search for the band edges over many further k-points): 26 s on 16 vCPUs (AMD EPYC).", "Together these used 12 vCPU-minutes.", "Of these, the runs added for a study of the band edges with spin–orbit coupling (methods run: r²SCAN+SOC) used 6.9 vCPU-minutes.", "A calculation may also rest on runs that weren't added for it."]}}